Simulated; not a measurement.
{"step": "Rh(CH2CHCHCH2)* + O* → Rh(CH2CHCCH2)* + OH*", "face": "Rh(211)", "about": "Part of a network of reactions for the thermal atomic layer deposition of Rh on itself. The slab was cut from the crystal at rev-vdW-DF2's lattice (a = 3.811 Å), and is 8.4 Å thick, with its lowest 50% of atoms held. It has (111) terraces three atoms wide, between (100) steps. In rev-vdW-DF2's tests of this slab with Cl, CO and an adatom, a finer k-mesh than the energies' moved an energy of adsorption by up to 0.02 eV (1.3%), a wider cell (where the site was the same) by 0.006 eV (0.4%), and more held layers by 0.03 eV (1.7%), where the percentages are of those energies' mean size. The clean slab has no moment in rev-vdW-DF2, but r²SCAN+rVV10 has a magnetic state that is 2 meV an atom lower, which isn't used.", "method": "Plane-wave PAW DFT in our DFT code. rev-vdW-DF2 made the structures and vibrations, from starts that learned potentials proposed, and r²SCAN+rVV10, optB88-vdW and RPBE are single points on those structures. optB88-vdW is close kin to rev-vdW-DF2, so their agreement shows little, and RPBE has no dispersion, so it binds large fragments too weakly. A star marks what is adsorbed. Each fragment is alone in its cell on a clean face, where a film that grows is crowded and rough. Energies are electronic, with no zero-point energy unless they say so. The slab is Rh72, with its lowest 36 atoms held, in a cell of 1.07 nm² by 25 Å, with a dipole correction. Its k-mesh is 2×2 shifted for structures and 3×3 for energies, which are extrapolated from a Gaussian smearing of 0.2 eV. Each energy had a search for lower electronic states. rev-vdW-DF2's also tested for a magnet, and the other methods have spin only where it found one. Wavenumbers are with the slab held still, so by the reduced mass the stretch of a bond to one of its atoms is too low, by up to about half where that atom is much the lighter. Reactants and products are each at their lowest found, and apart, from runs that aren't among those timed here. Atoms count as bonded within 1.22 times the sum of their covalent radii plus 0.1 Å, and hollows of different stacking aren't told apart.", "search": "The learned potential PET-MAD began 18 scans and 40 guesses with the bonds half made, and refined the lowest, which it also tried at 24 other places. Another learned potential climbed from 32 copies of the lowest tops. DFT tried 3 of the lowest paths, and a lower one may exist. Moves between sites and conformers are taken to be faster than the step. One calculator jumped between all these structures, which is the likely cause of any warning on its trajectory's energy.", "known_errors": ["Against 15 barriers of small molecules on Ru, Rh, Ir and NiAl, derived from measurements (three are those of functionals that match molecular beams, one of them RPBE), the mean absolute error was 0.41 eV (46% of the mean size) in rev-vdW-DF2, 0.50 (55%) in r²SCAN+rVV10, 0.35 (39%) in optB88-vdW and 0.16 (18%) in RPBE. On average rev-vdW-DF2 put the 7 from the gas 0.56 eV (77%) too low, the 5 splittings on the surface 0.29 eV (31%) too low and the 3 recombinations 0.28 eV (22%) too high. In rev-vdW-DF2, 29 differences between them of over 0.2 eV (0.87 on average) were 58% off, and 86% had the right sign. So rev-vdW-DF2 missed our pass mark (0.2 eV and 25%, with differences under 50% off and 85% right in sign). RPBE met it. Trends between faces are barely tested. No measured case had a halogen, a precursor or a large ligand, or was on Mo or a silicide.", "In all 26 whole reactions that were checked against tabulated enthalpies (of metal halides, carbonyls and RuO₄), all four methods put the way from the gaseous precursor to the film too far uphill, by a mean 1.6 to 1.9 eV a molecule (47% to 57% of the mean size). Their spread doesn't show this error, and how it's shared among the steps is unknown.", "A random 162 steps were searched again on PET-MAD alone, about three times as hard and from another seed. In rev-vdW-DF2 its top was over 0.1 eV lower (about 14% of a typical barrier) in 24, and that much higher in 11. Only 10 of the lower ones were converged saddles that lead to the products, and those were at most 0.5 eV lower.", "As a test of the program alone, VASP made r²SCAN+rVV10 single points on the same structures for 1099 steps of smaller fragments without spin. Its barriers differed from our DFT code's by a mean 0.004 eV (0.6% of their mean size), and by at most 0.03."], "outcome": "The top is a saddle that was converged on DFT's forces, with a negative curvature along its mode. DFT relaxations from its two sides gave the structures before and after it. Those could stop at 0.05 eV/Å, so either may be a shelf and no true minimum.", "top_above_the_reactants_eV": {"rev-vdW-DF2": 1.64, "r²SCAN+rVV10": 1.69, "optB88-vdW": 1.73, "RPBE": 2.02, "range": "0.38 eV, 21% of their mean size (0.09 eV without RPBE)"}, "reaction_energy_eV": {"rev-vdW-DF2": 0.03, "r²SCAN+rVV10": -0.05, "optB88-vdW": 0.08, "RPBE": 0.11, "range": "0.16 eV, of values near zero (0.13 eV without RPBE)", "signs": "differ"}, "rates": {"about": "By transition-state theory, at kT/h over the highest in free energy of the top and the two sides, with no tunnelling, diffusion or count of equivalent paths. Where two fragments meet, a constant is per site, and is to be multiplied by both coverages. The adsorbate's atoms vibrate harmonically on a rigid slab, with imaginary modes and those under 50 cm⁻¹ raised to that, which understates the entropy of what is loosely bound.", "°C": [200, 300, 400], "forward": {"rev-vdW-DF2_zero_point_change_to_the_top_eV": -0.2, "rev-vdW-DF2_prefactor_over_the_top_at_300_°C_per_s": "3.1e+12", "log10_rate_constant_per_s": {"rev-vdW-DF2": [-2.9, -0.2, 1.8], "r²SCAN+rVV10": [-3.4, -0.6, 1.4], "optB88-vdW": [-3.8, -0.9, 1.1], "RPBE": [-7.0, -3.6, -1.1], "range": [4.1, 3.4, 2.9], "range_without_RPBE": [0.9, 0.7, 0.7]}}, "backward": {"rev-vdW-DF2_zero_point_change_to_the_top_eV": -0.18, "rev-vdW-DF2_prefactor_over_the_top_at_300_°C_per_s": "3.4e+12", "log10_rate_constant_per_s": {"rev-vdW-DF2": [-2.7, 0.0, 1.8], "r²SCAN+rVV10": [-4.1, -1.2, 0.9], "optB88-vdW": [-3.2, -0.4, 1.5], "RPBE": [-6.0, -2.8, -0.5], "range": [3.3, 2.8, 2.3], "range_without_RPBE": [1.4, 1.2, 0.9]}}}, "in_rev-vdW-DF2": {"apart": {"Rh(CH2CHCHCH2)*": "Rh to 5 Rh; C to 1 Rh (×2)", "O*": "O to 2 Rh", "Rh(CH2CHCCH2)*": "Rh to 5 Rh; C to 1 Rh; C to 2 Rh", "OH*": "O to 2 Rh"}, "along_the_path": {"before": {"eV_against_the_top_on_the_structures_mesh": -1.09, "parting_C7–H8_Å": 1.09, "forming_H8–O12_Å": 2.49, "bonded": "Rh to 5 Rh; C to 1 Rh (×2); O to 2 Rh"}, "top": {"eV_against_the_top_on_the_structures_mesh": 0.0, "parting_C7–H8_Å": 1.46, "forming_H8–O12_Å": 1.18, "bonded": "Rh to 5 Rh; C to 1 Rh; C to 2 Rh; O to 2 Rh"}, "after": {"eV_against_the_top_on_the_structures_mesh": -0.96, "parting_C7–H8_Å": 3.12, "forming_H8–O12_Å": 0.98, "bonded": "Rh to 5 Rh; C to 1 Rh; C to 2 Rh; H to 1 Rh; O to 2 Rh"}}, "at_the_top": {"bonds_to_the_slab_Å": {"Rh1–Rh(s)": [2.58, 2.6, 2.63, 2.67, 2.67], "C7–Rh(s)": [2.08], "C9–Rh(s)": [2.28, 2.51], "O12–Rh(s)": [2.01, 2.01]}, "own_bonds_Å": {"Rh1–C2": 2.1, "Rh1–C5": 2.29, "C2–C5": 1.42, "C5–C7": 1.44, "C7–C9": 1.42, "H8–O12": 1.18}, "bader_charge_e": -0.66, "bader_charges_e": {"Rh1": 0.11, "C2": -0.12, "C5": -0.06, "C7": -0.21, "C9": -0.18, "O12": -0.86}, "work_function_eV": {"clean": 5.15, "with_it": 4.87}, "d_band_centre_of_the_bonded_atoms_when_clean_eV": -1.75, "largest_move_of_a_slab_atom_Å": 0.15, "wavenumbers_cm-1": "1317i 75 111 118 139 156 168 236 281 300 313 393 426 472 510 554 595 672 830 854 886 906 978 1092 1166 1184 1231 1266 1328 1384 1434 2734 2790 2983 2988 3069", "structure_Å": "Rh1 0.00 0.00 0.78; C2 1.03 0.72 2.46; H3 0.32 0.63 3.29; H4 1.42 1.73 2.28; C5 1.82 -0.41 2.12; H6 1.60 -1.36 2.63; C7 3.09 -0.38 1.43; H8 3.99 0.74 1.71; C9 3.81 -1.55 1.07; H10 3.27 -2.52 1.09; H11 4.87 -1.64 1.38; O12 4.76 1.62 1.55; Rh(s) -1.04 0.93 -1.42; Rh(s) 1.08 -0.81 -1.42; Rh(s) 1.40 1.75 -0.68; Rh(s) -0.34 -2.54 0.04; Rh(s) -2.39 -0.80 0.03; Rh(s) 3.46 -0.02 -0.58; Rh(s) 5.61 -1.68 -0.67; Rh(s) 3.84 2.60 0.06; Rh(s) 5.94 0.94 0.07"}}, "run_times": ["a search for a fragment's poses with the learned potential PET-MAD (83 atoms): 600 s on 16 vCPUs (AMD EPYC).", "a search for a step's saddles with the learned potential PET-MAD (84 atoms): 773 s on 16 vCPUs (AMD EPYC).", "rev-vdW-DF2 search for a saddle and its ends in our DFT code, with the learned potential PET-MAD choosing the steps, 2 runs (84 atoms): 614 to 658 s each on 16 vCPUs (AMD EPYC).", "rev-vdW-DF2 relaxation of a slab in our DFT code (72 atoms): 34 s on 16 vCPUs (AMD EPYC).", "rev-vdW-DF2 single point on a slab in our DFT code, with a search for lower electronic states, 3 runs (72 to 84 atoms): 25 to 365 s each on 16 vCPUs (AMD EPYC).", "r²SCAN+rVV10 single point on a slab in our DFT code, with a search for lower electronic states, 2 runs (72 to 84 atoms): 122 to 431 s each on 16 vCPUs (AMD EPYC, Intel Xeon).", "optB88-vdW single point on a slab in our DFT code, with a search for lower electronic states, 2 runs (72 to 84 atoms): 38 to 61 s each on 16 vCPUs (AMD EPYC).", "RPBE single point on a slab in our DFT code, with a search for lower electronic states, 2 runs (72 to 84 atoms): 29 to 53 s each on 16 vCPUs (AMD EPYC).", "searches for saddles and their ends with a learned potential, and not DFT (84 atoms): 16 s on one shared H100.", "rev-vdW-DF2 force constants of an adsorbate by finite differences in our DFT code, 2 runs (84 atoms): 692 to 2,032 s each on 16 vCPUs (AMD EPYC, Intel Xeon)."]}